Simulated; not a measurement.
{"material": "amorphous Al₀.₉Ca₀.₁O₁.₄₅ on GaN", "family": "amorphous insulators on GaN and silicon carbide", "design": {"channel": "GaN", "host": "Al", "guest": "Ca", "share": 0.1, "nitrogen": 0}, "what": "one periodic stack of amorphous Al₀.₉Ca₀.₁O₁.₄₅ and GaN(0001), with two interfaces", "formula": "Al46Ca5Ga120H18N120O83", "method": "Quenched from the melt with the learned potential PET-MAD, and partly relaxed in r²SCAN with the channel's inner planes held. The barriers use this stack's line-up, HSE06 edges for the channel, and dielectric-dependent PBE0 edges for the vibrating glass. The channel is two mirrored halves, whose backs are capped with hydrogen and face each other across a gap.", "check_against_measurements": {"summary": "Barriers for holes were compared with 18 photoemission values from three groups, mostly of simple oxides on GaN. A change of insulator within one group's values was 0.63 eV off, against 1.03 eV for predicting no change, but among the metal oxides alone it was hardly better than predicting no change. Barriers for electrons failed the same check (1.6 eV off, no better than no change), and oxynitrides, the interface's own dipole and the other properties are unchecked.", "properties": {"barrier for holes": {"bar": "missed, with an error in a change of 0.63 eV, where 0.5 was allowed and predicting no change gives 1.03", "least_change_taken_as_resolved": "0.65 eV"}}, "failed": {"barrier for electrons": "an error in a change of 1.63 eV, against a bar of 0.50 and 1.60 for predicting no change"}}, "known_limit": "Against 12 measured cases on GaN and SiC, ten of this method's conduction edges were within about 0.8 eV, as often high as low. MgO's was about 3 eV too low, and that of an oxide of Al and Ti 1.5 eV too high. So a change in the barrier for electrons between insulators was no better than predicting none.", "caveats": ["By our own rule, a cell is partly crystallised if its cations' strongest Bragg peak is over half a perfect crystal's. Glassy ones have 0.15 to 0.4 of it, and some lie between.", "The hybrid's gaps of these glasses can miss those of real films by about 2 eV either way. Silica's is 9.9 eV against a measured 8.9 (Afanas'ev and Stesmans, 2000), and MgO's barriers on GaN are 2.3 eV for holes and 0.1 for electrons, against a measured 1.2 and 2.8 (Supardan and colleagues, 2019)."], "against_photoemission": "This very pair wasn't compared. In the check's Al₂O₃ on GaN, the insulator's conduction edge over the channel's valence edge is 0.13 eV above the median of 3 series of measurements (whose values span 0.8 eV), and the barrier for holes is within 0.1 eV of the median of 2 series of measurements (whose values span 0.8 eV). This design may miss by another amount.", "quench_ps": 13.8, "partly_crystallised": false, "strongest_bragg_peak_of_the_cations": 0.174, "barriers_ev": {"electrons": 2.641, "holes": 1.283}, "r2scan_gap_at_one_k_point_ev": 1.752, "largest_force_left_ev_angstrom": 0.116, "structure_from_learned_potential": {"lattice_angstrom": [[9.567, 5.524, 0.0], [-9.567, 5.524, 0.0], [0.0, 0.0, 46.56]], "sites_fractional": [["Ga", 0.9965, 0.4966, 0.6025], ["Ga", 0.1674, 0.8314, 0.6052], ["Ga", 0.0009, 0.0086, 0.6055], ["Ga", 0.1685, 0.3331, 0.6014], ["Ga", 0.3314, 0.6693, 0.6002], ["Ga", 0.3373, 0.1666, 0.6014], ["Ga", 0.499, 0.5, 0.6004], ["Ga", 0.6716, 0.836, 0.6026], ["Ga", 0.5017, 0.0033, 0.6025], ["Ga", 0.6707, 0.3355, 0.6021], ["Ga", 0.834, 0.6627, 0.6012], ["Ga", 0.8338, 0.171, 0.6032], ["N", 0.1632, 0.6662, 0.5886], ["N", 0.3316, 0.9974, 0.5889], ["N", 0.169, 0.166, 0.5891], ["N", 0.333, 0.5018, 0.588], ["N", 0.5038, 0.8366, 0.5896], ["N", 0.5013, 0.3346, 0.5885], ["N", 0.6679, 0.6675, 0.5884], ["N", 0.8361, 0.0021, 0.5893], ["N", 0.6664, 0.1673, 0.5884], ["N", 0.8323, 0.4997, 0.5868], ["N", 0.0015, 0.8383, 0.5922], ["N", 0.0035, 0.3324, 0.5885], ["Ga", 0.1652, 0.6665, 0.5469], ["Ga", 0.3328, 0.999, 0.547], ["Ga", 0.1666, 0.1661, 0.5469], ["Ga", 0.333, 0.5, 0.5462], ["Ga", 0.5012, 0.8344, 0.5469], ["Ga", 0.5006, 0.3334, 0.5465], ["Ga", 0.6672, 0.6671, 0.5466], ["Ga", 0.8343, 0.0006, 0.5473], ["Ga", 0.6668, 0.1668, 0.5468], ["Ga", 0.8331, 0.4996, 0.546], ["Ga", 0.001, 0.8349, 0.5481], ["Ga", 0.0002, 0.3333, 0.5469], ["N", 0.0, 0.5, 0.5331], ["N", 0.1667, 0.8333, 0.5331], ["N", 0.0, 0.0, 0.5331], ["N", 0.1667, 0.3333, 0.5331], ["N", 0.3333, 0.6667, 0.5331], ["N", 0.3333, 0.1667, 0.5331], ["N", 0.5, 0.5, 0.5331], ["N", 0.6667, 0.8333, 0.5331], ["N", 0.5, 0.0, 0.5331], ["N", 0.6667, 0.3333, 0.5331], ["N", 0.8333, 0.6667, 0.5331], ["N", 0.8333, 0.1667, 0.5331], ["Ga", 0.0, 0.5, 0.491], ["Ga", 0.1667, 0.8333, 0.491], ["Ga", 0.0, 0.0, 0.491], ["Ga", 0.1667, 0.3333, 0.491], ["Ga", 0.3333, 0.6667, 0.491], ["Ga", 0.3333, 0.1667, 0.491], ["Ga", 0.5, 0.5, 0.491], ["Ga", 0.6667, 0.8333, 0.491], ["Ga", 0.5, 0.0, 0.491], ["Ga", 0.6667, 0.3333, 0.491], ["Ga", 0.8333, 0.6667, 0.491], ["Ga", 0.8333, 0.1667, 0.491], ["N", 0.1667, 0.6667, 0.4773], ["N", 0.3333, 1.0, 0.4773], ["N", 0.1667, 0.1667, 0.4773], ["N", 0.3333, 0.5, 0.4773], ["N", 0.5, 0.8333, 0.4773], ["N", 0.5, 0.3333, 0.4773], ["N", 0.6667, 0.6667, 0.4773], ["N", 0.8333, 1.0, 0.4773], ["N", 0.6667, 0.1667, 0.4773], ["N", 0.8333, 0.5, 0.4773], ["N", 0.0, 0.8333, 0.4773], ["N", 1.0, 0.3333, 0.4773], ["Ga", 0.1667, 0.6667, 0.4353], ["Ga", 0.3333, 1.0, 0.4353], ["Ga", 0.1667, 0.1667, 0.4353], ["Ga", 0.3333, 0.5, 0.4353], ["Ga", 0.5, 0.8333, 0.4353], ["Ga", 0.5, 0.3333, 0.4353], ["Ga", 0.6667, 0.6667, 0.4353], ["Ga", 0.8333, 1.0, 0.4353], ["Ga", 0.6667, 0.1667, 0.4353], ["Ga", 0.8333, 0.5, 0.4353], ["Ga", 0.0, 0.8333, 0.4353], ["Ga", 1.0, 0.3333, 0.4353], ["N", 0.0, 0.5, 0.4215], ["N", 0.1667, 0.8333, 0.4215], ["N", 0.0, 0.0, 0.4215], ["N", 0.1667, 0.3333, 0.4215], ["N", 0.3333, 0.6667, 0.4215], ["N", 0.3333, 0.1667, 0.4215], ["N", 0.5, 0.5, 0.4215], ["N", 0.6667, 0.8333, 0.4215], ["N", 0.5, 0.0, 0.4215], ["N", 0.6667, 0.3333, 0.4215], ["N", 0.8333, 0.6667, 0.4215], ["N", 0.8333, 0.1667, 0.4215], ["Ga", 0.0, 0.5, 0.3795], ["Ga", 0.1667, 0.8333, 0.3795], ["Ga", 0.0, 0.0, 0.3795], ["Ga", 0.1667, 0.3333, 0.3795], ["Ga", 0.3333, 0.6667, 0.3795], ["Ga", 0.3333, 0.1667, 0.3795], ["Ga", 0.5, 0.5, 0.3795], ["Ga", 0.6667, 0.8333, 0.3795], ["Ga", 0.5, 0.0, 0.3795], ["Ga", 0.6667, 0.3333, 0.3795], ["Ga", 0.8333, 0.6667, 0.3795], ["Ga", 0.8333, 0.1667, 0.3795], ["N", 0.1667, 0.6667, 0.3657], ["N", 0.3333, 1.0, 0.3657], ["N", 0.1667, 0.1667, 0.3657], ["N", 0.3333, 0.5, 0.3657], ["N", 0.5, 0.8333, 0.3657], ["N", 0.5, 0.3333, 0.3657], ["N", 0.6667, 0.6667, 0.3657], ["N", 0.8333, 1.0, 0.3657], ["N", 0.6667, 0.1667, 0.3657], ["N", 0.8333, 0.5, 0.3657], ["N", 0.0, 0.8333, 0.3657], ["N", 1.0, 0.3333, 0.3657], ["H", 0.3333, 1.0, 0.3438], ["H", 0.1667, 0.1667, 0.3438], ["H", 0.3333, 0.5, 0.3438], ["H", 0.5, 0.8333, 0.3438], ["H", 0.6667, 0.6667, 0.3438], ["H", 0.6667, 0.1667, 0.3438], ["H", 0.8333, 0.5, 0.3438], ["H", 0.0, 0.8333, 0.3438], ["H", 1.0, 0.3333, 0.3438], ["Ga", 0.0128, 0.5086, 0.9986], ["Ga", 0.1802, 0.8412, 0.0019], ["Ga", 0.0029, 0.9967, 0.002], ["Ga", 0.1725, 0.3317, 0.0017], ["Ga", 0.3383, 0.6681, 0.0016], ["Ga", 0.3386, 0.168, 0.0021], ["Ga", 0.4966, 0.4949, 0.9969], ["Ga", 0.6672, 0.8371, 0.9993], ["Ga", 0.5114, 0.0091, 0.0037], ["Ga", 0.6673, 0.3378, 0.9972], ["Ga", 0.8414, 0.6685, 0.9967], ["Ga", 0.843, 0.1724, 0.0025], ["N", 0.1737, 0.6713, 0.0147], ["N", 0.3427, 0.005, 0.0163], ["N", 0.169, 0.1633, 0.0151], ["N", 0.3371, 0.5008, 0.014], ["N", 0.5036, 0.8363, 0.0148], ["N", 0.5056, 0.338, 0.014], ["N", 0.6696, 0.6671, 0.0098], ["N", 0.8353, 0.9994, 0.0144], ["N", 0.6792, 0.1796, 0.0145], ["N", 0.8393, 0.502, 0.0111], ["N", 0.0051, 0.8308, 0.0132], ["N", 0.0083, 0.3402, 0.0137], ["Ga", 0.1673, 0.6668, 0.0561], ["Ga", 0.3342, 0.0006, 0.0571], ["Ga", 0.1672, 0.1661, 0.0565], ["Ga", 0.3345, 0.5001, 0.0558], ["Ga", 0.5004, 0.8334, 0.0564], ["Ga", 0.5015, 0.3346, 0.0555], ["Ga", 0.6668, 0.666, 0.0541], ["Ga", 0.833, 0.9993, 0.0562], ["Ga", 0.6687, 0.1698, 0.0562], ["Ga", 0.8339, 0.4999, 0.0543], ["Ga", 0.0001, 0.832, 0.0557], ["Ga", 0.0015, 0.3352, 0.0559], ["N", 0.0, 0.5, 0.0695], ["N", 0.1667, 0.8333, 0.0695], ["N", 0.0, 0.0, 0.0695], ["N", 0.1667, 0.3333, 0.0695], ["N", 0.3333, 0.6667, 0.0695], ["N", 0.3333, 0.1667, 0.0695], ["N", 0.5, 0.5, 0.0695], ["N", 0.6667, 0.8333, 0.0695], ["N", 0.5, 0.0, 0.0695], ["N", 0.6667, 0.3333, 0.0695], ["N", 0.8333, 0.6667, 0.0695], ["N", 0.8333, 0.1667, 0.0695], ["Ga", 0.0, 0.5, 0.1116], ["Ga", 0.1667, 0.8333, 0.1116], ["Ga", 0.0, 0.0, 0.1116], ["Ga", 0.1667, 0.3333, 0.1116], ["Ga", 0.3333, 0.6667, 0.1116], ["Ga", 0.3333, 0.1667, 0.1116], ["Ga", 0.5, 0.5, 0.1116], ["Ga", 0.6667, 0.8333, 0.1116], ["Ga", 0.5, 0.0, 0.1116], ["Ga", 0.6667, 0.3333, 0.1116], ["Ga", 0.8333, 0.6667, 0.1116], ["Ga", 0.8333, 0.1667, 0.1116], ["N", 0.1667, 0.6667, 0.1253], ["N", 0.3333, 1.0, 0.1253], ["N", 0.1667, 0.1667, 0.1253], ["N", 0.3333, 0.5, 0.1253], ["N", 0.5, 0.8333, 0.1253], ["N", 0.5, 0.3333, 0.1253], ["N", 0.6667, 0.6667, 0.1253], ["N", 0.8333, 1.0, 0.1253], ["N", 0.6667, 0.1667, 0.1253], ["N", 0.8333, 0.5, 0.1253], ["N", 0.0, 0.8333, 0.1253], ["N", 1.0, 0.3333, 0.1253], ["Ga", 0.1667, 0.6667, 0.1673], ["Ga", 0.3333, 1.0, 0.1673], ["Ga", 0.1667, 0.1667, 0.1673], ["Ga", 0.3333, 0.5, 0.1673], ["Ga", 0.5, 0.8333, 0.1673], ["Ga", 0.5, 0.3333, 0.1673], ["Ga", 0.6667, 0.6667, 0.1673], ["Ga", 0.8333, 1.0, 0.1673], ["Ga", 0.6667, 0.1667, 0.1673], ["Ga", 0.8333, 0.5, 0.1673], ["Ga", 0.0, 0.8333, 0.1673], ["Ga", 1.0, 0.3333, 0.1673], ["N", 0.0, 0.5, 0.1811], ["N", 0.1667, 0.8333, 0.1811], ["N", 0.0, 0.0, 0.1811], ["N", 0.1667, 0.3333, 0.1811], ["N", 0.3333, 0.6667, 0.1811], ["N", 0.3333, 0.1667, 0.1811], ["N", 0.5, 0.5, 0.1811], ["N", 0.6667, 0.8333, 0.1811], ["N", 0.5, 0.0, 0.1811], ["N", 0.6667, 0.3333, 0.1811], ["N", 0.8333, 0.6667, 0.1811], ["N", 0.8333, 0.1667, 0.1811], ["Ga", 0.0, 0.5, 0.2231], ["Ga", 0.1667, 0.8333, 0.2231], ["Ga", 0.0, 0.0, 0.2231], ["Ga", 0.1667, 0.3333, 0.2231], ["Ga", 0.3333, 0.6667, 0.2231], ["Ga", 0.3333, 0.1667, 0.2231], ["Ga", 0.5, 0.5, 0.2231], ["Ga", 0.6667, 0.8333, 0.2231], ["Ga", 0.5, 0.0, 0.2231], ["Ga", 0.6667, 0.3333, 0.2231], ["Ga", 0.8333, 0.6667, 0.2231], ["Ga", 0.8333, 0.1667, 0.2231], ["N", 0.1667, 0.6667, 0.2369], ["N", 0.3333, 1.0, 0.2369], ["N", 0.1667, 0.1667, 0.2369], ["N", 0.3333, 0.5, 0.2369], ["N", 0.5, 0.8333, 0.2369], ["N", 0.5, 0.3333, 0.2369], ["N", 0.6667, 0.6667, 0.2369], ["N", 0.8333, 1.0, 0.2369], ["N", 0.6667, 0.1667, 0.2369], ["N", 0.8333, 0.5, 0.2369], ["N", 0.0, 0.8333, 0.2369], ["N", 1.0, 0.3333, 0.2369], ["H", 0.3333, 1.0, 0.2588], ["H", 0.1667, 0.1667, 0.2588], ["H", 0.3333, 0.5, 0.2588], ["H", 0.5, 0.8333, 0.2588], ["H", 0.6667, 0.6667, 0.2588], ["H", 0.6667, 0.1667, 0.2588], ["H", 0.8333, 0.5, 0.2588], ["H", 0.0, 0.8333, 0.2588], ["H", 1.0, 0.3333, 0.2588], ["Al", 0.6879, 0.0407, 0.9477], ["O", 0.189, 0.8162, 0.6441], ["O", 0.06, 0.5557, 0.9603], ["O", 0.453, 0.1405, 0.9173], ["Al", 0.4822, 0.5594, 0.7075], ["Al", 0.658, 0.6777, 0.9002], ["Al", 0.289, 0.9908, 0.8352], ["O", 0.4939, 0.5262, 0.6409], ["O", 0.0175, 0.8828, 0.7772], ["Al", 0.2098, 0.1894, 0.6579], ["O", 0.2188, 0.0602, 0.7401], ["O", 0.7888, 0.161, 0.7417], ["O", 0.82, 0.1534, 0.6412], ["O", 0.4755, 0.0036, 0.6425], ["O", 0.8631, 0.3865, 0.7914], ["Ca", 0.4977, 0.0143, 0.8847], ["O", 0.4911, 0.6807, 0.7319], ["Al", 0.3934, 0.0186, 0.9462], ["Al", 0.1056, 0.7676, 0.6795], ["Al", 0.4636, 0.2937, 0.9388], ["O", 0.803, 0.8353, 0.9145], ["O", 0.2243, 0.8054, 0.7679], ["O", 0.9581, 0.4149, 0.8501], ["O", 0.7125, 0.7026, 0.767], ["O", 0.2659, 0.9016, 0.8715], ["O", 0.5703, 0.3346, 0.8054], ["O", 0.6226, 0.9075, 0.8295], ["O", 0.1581, 0.2894, 0.9631], ["O", 0.9614, 0.6287, 0.7462], ["Al", 0.0506, 0.4919, 0.9245], ["O", 0.8751, 0.4388, 0.913], ["O", 0.4726, 0.3992, 0.7099], ["O", 0.4759, 0.9141, 0.7393], ["O", 0.9437, 0.4584, 0.6387], ["Al", 0.8754, 0.4653, 0.8745], ["O", 0.2701, 0.8041, 0.693], ["O", 0.4944, 0.8261, 0.6828], ["O", 0.0103, 0.2538, 0.6973], ["O", 0.6417, 0.1534, 0.8426], ["Ca", 0.2499, 0.4427, 0.7828], ["Al", 0.928, 0.1412, 0.665], ["O", 0.4262, 0.6893, 0.788], ["O", 0.0341, 0.8616, 0.6937], ["O", 0.5837, 0.0988, 0.7845], ["O", 0.204, 0.1646, 0.6949], ["Al", 0.7425, 0.864, 0.84], ["O", 0.5536, 0.0579, 0.9649], ["O", 0.3417, 0.3056, 0.9152], ["O", 0.714, 0.4328, 0.8578], ["O", 0.8502, 0.9998, 0.8631], ["Al", 0.0126, 0.4429, 0.8133], ["O", 0.2361, 0.6146, 0.7312], ["O", 0.3422, 0.666, 0.9615], ["O", 0.1492, 0.5903, 0.7947], ["Al", 0.0085, 0.1497, 0.9481], ["O", 0.4435, 0.4454, 0.9592], ["O", 0.5186, 0.1818, 0.6934], ["O", 0.2356, 0.8674, 0.9636], ["O", 0.8687, 0.6718, 0.8196], ["O", 0.6529, 0.3734, 0.9571], ["Al", 0.387, 0.7721, 0.7168], ["O", 0.6991, 0.0281, 0.911], ["Ca", 0.7629, 0.5317, 0.7812], ["Al", 0.8685, 0.5435, 0.7155], ["O", 0.7991, 0.6183, 0.6406], ["Al", 0.9423, 0.8467, 0.9358], ["Al", 0.8233, 0.4807, 0.6586], ["Al", 0.2319, 0.7274, 0.9445], ["O", 0.0294, 0.4163, 0.7446], ["Al", 0.1117, 0.6207, 0.7548], ["O", 0.4742, 0.2564, 0.7481], ["O", 0.316, 0.0646, 0.7954], ["O", 0.9772, 0.5911, 0.6854], ["Al", 0.1971, 0.9506, 0.7689], ["Al", 0.5908, 0.3298, 0.7147], ["O", 0.1123, 0.9432, 0.8374], ["Al", 0.5056, 0.1712, 0.6573], ["Al", 0.8507, 0.8865, 0.7692], ["O", 0.6946, 0.8136, 0.6418], ["O", 0.0015, 0.1196, 0.9123], ["O", 0.8676, 0.6769, 0.9554], ["Al", 0.3134, 0.7577, 0.794], ["O", 0.3745, 0.8924, 0.8205], ["O", 0.6369, 0.6824, 0.6882], ["O", 0.7004, 0.7068, 0.8612], ["Al", 0.3615, 0.8318, 0.6598], ["Al", 0.8896, 0.1131, 0.7204], ["O", 0.7502, 0.3868, 0.7373], ["O", 0.4094, 0.1564, 0.8522], ["Al", 0.8562, 0.3327, 0.7559], ["Al", 0.6594, 0.8523, 0.6775], ["Al", 0.8373, 0.0001, 0.8995], ["O", 0.8543, 0.9078, 0.8099], ["O", 0.1396, 0.668, 0.9117], ["Al", 0.7783, 0.5098, 0.9344], ["O", 0.068, 0.3208, 0.8103], ["Al", 0.5722, 0.7397, 0.765], ["Al", 0.1628, 0.4245, 0.7187], ["O", 0.032, 0.0776, 0.6455], ["O", 0.8565, 0.1567, 0.962], ["Al", 0.4869, 0.7668, 0.9376], ["O", 0.3638, 0.1523, 0.9642], ["O", 0.6535, 0.3223, 0.6417], ["O", 0.6844, 0.5411, 0.9091], ["O", 0.2419, 0.3456, 0.7404], ["Al", 0.1117, 0.782, 0.8888], ["O", 0.2137, 0.3444, 0.6416], ["O", 0.3474, 0.1723, 0.6422], ["O", 0.7014, 0.9218, 0.7664], ["Al", 0.2892, 0.4036, 0.9357], ["Al", 0.4821, 0.1928, 0.7818], ["Al", 0.6654, 0.6429, 0.6535], ["O", 0.9449, 0.652, 0.874], ["Al", 0.581, 0.2772, 0.84], ["Al", 0.0846, 0.0038, 0.7146], ["O", 0.8039, 0.0076, 0.6896], ["Al", 0.7945, 0.6196, 0.853], ["O", 0.3313, 0.6668, 0.6404], ["O", 0.9457, 0.0055, 0.7367], ["Ca", 0.8792, 0.1765, 0.8362], ["Al", 0.9789, 0.8525, 0.8141], ["Al", 0.5592, 0.0104, 0.8184], ["O", 0.507, 0.6707, 0.9116], ["Ca", 0.2355, 0.1074, 0.8895], ["Al", 0.3222, 0.2472, 0.7276], ["O", 0.724, 0.4717, 0.6909], ["O", 0.6376, 0.8663, 0.9604], ["O", 0.1669, 0.4366, 0.9195], ["O", 0.0809, 0.8874, 0.9129], ["O", 0.9849, 0.9849, 0.962], ["O", 0.4032, 0.8662, 0.9274], ["Al", 0.333, 0.5169, 0.6535], ["O", 0.3127, 0.504, 0.6905], ["Al", 0.6274, 0.0228, 0.7554]]}, "structure_after_r2scan": {"lattice_angstrom": [[9.567, 5.524, 0.0], [-9.567, 5.524, 0.0], [0.0, 0.0, 46.56]], "sites_fractional": [["Ga", 0.9932, 0.4949, 0.6027], ["Ga", 0.1641, 0.8295, 0.6051], ["Ga", 0.9976, 0.0067, 0.6054], ["Ga", 0.1654, 0.3307, 0.6014], ["Ga", 0.3281, 0.6666, 0.6004], ["Ga", 0.3335, 0.1646, 0.6016], ["Ga", 0.4956, 0.4982, 0.6006], ["Ga", 0.6685, 0.834, 0.603], ["Ga", 0.4983, 0.0007, 0.6026], ["Ga", 0.6673, 0.3332, 0.6022], ["Ga", 0.8301, 0.6608, 0.6015], ["Ga", 0.8306, 0.1691, 0.6033], ["N", 0.1605, 0.6644, 0.5885], ["N", 0.3289, 0.996, 0.5888], ["N", 0.1659, 0.1641, 0.589], ["N", 0.33, 0.4996, 0.5879], ["N", 0.5007, 0.8342, 0.5896], ["N", 0.498, 0.3329, 0.5885], ["N", 0.6645, 0.6659, 0.5884], ["N", 0.8329, 0.0, 0.5893], ["N", 0.6633, 0.1652, 0.5884], ["N", 0.829, 0.4982, 0.5868], ["N", 0.9981, 0.8362, 0.5921], ["N", 0.0007, 0.3309, 0.5886], ["Ga", 0.1649, 0.6663, 0.547], ["Ga", 0.3325, 0.9989, 0.5471], ["Ga", 0.1663, 0.1659, 0.547], ["Ga", 0.3326, 0.4998, 0.5463], ["Ga", 0.501, 0.8343, 0.5472], ["Ga", 0.5003, 0.3333, 0.5467], ["Ga", 0.6669, 0.667, 0.5467], ["Ga", 0.8339, 0.0004, 0.5475], ["Ga", 0.6665, 0.1665, 0.547], ["Ga", 0.8328, 0.4995, 0.5462], ["Ga", 0.0005, 0.8347, 0.5482], ["Ga", 0.9999, 0.3331, 0.547], ["N", 0.0, 0.5, 0.5331], ["N", 0.1667, 0.8333, 0.5331], ["N", 0.0, 0.0, 0.5331], ["N", 0.1667, 0.3333, 0.5331], ["N", 0.3333, 0.6667, 0.5331], ["N", 0.3333, 0.1667, 0.5331], ["N", 0.5, 0.5, 0.5331], ["N", 0.6667, 0.8333, 0.5331], ["N", 0.5, 0.0, 0.5331], ["N", 0.6667, 0.3333, 0.5331], ["N", 0.8333, 0.6667, 0.5331], ["N", 0.8333, 0.1667, 0.5331], ["Ga", 0.0, 0.5, 0.491], ["Ga", 0.1667, 0.8333, 0.491], ["Ga", 0.0, 0.0, 0.491], ["Ga", 0.1667, 0.3333, 0.491], ["Ga", 0.3333, 0.6667, 0.491], ["Ga", 0.3333, 0.1667, 0.491], ["Ga", 0.5, 0.5, 0.491], ["Ga", 0.6667, 0.8333, 0.491], ["Ga", 0.5, 0.0, 0.491], ["Ga", 0.6667, 0.3333, 0.491], ["Ga", 0.8333, 0.6667, 0.491], ["Ga", 0.8333, 0.1667, 0.491], ["N", 0.1667, 0.6667, 0.4773], ["N", 0.3333, 1.0, 0.4773], ["N", 0.1667, 0.1667, 0.4773], ["N", 0.3333, 0.5, 0.4773], ["N", 0.5, 0.8333, 0.4773], ["N", 0.5, 0.3333, 0.4773], ["N", 0.6667, 0.6667, 0.4773], ["N", 0.8333, 1.0, 0.4773], ["N", 0.6667, 0.1667, 0.4773], ["N", 0.8333, 0.5, 0.4773], ["N", 0.0, 0.8333, 0.4773], ["N", 1.0, 0.3333, 0.4773], ["Ga", 0.1667, 0.6667, 0.4353], ["Ga", 0.3333, 1.0, 0.4353], ["Ga", 0.1667, 0.1667, 0.4353], ["Ga", 0.3333, 0.5, 0.4353], ["Ga", 0.5, 0.8333, 0.4353], ["Ga", 0.5, 0.3333, 0.4353], ["Ga", 0.6667, 0.6667, 0.4353], ["Ga", 0.8333, 1.0, 0.4353], ["Ga", 0.6667, 0.1667, 0.4353], ["Ga", 0.8333, 0.5, 0.4353], ["Ga", 0.0, 0.8333, 0.4353], ["Ga", 1.0, 0.3333, 0.4353], ["N", 0.0, 0.5, 0.4215], ["N", 0.1667, 0.8333, 0.4215], ["N", 0.0, 0.0, 0.4215], ["N", 0.1667, 0.3333, 0.4215], ["N", 0.3333, 0.6667, 0.4215], ["N", 0.3333, 0.1667, 0.4215], ["N", 0.5, 0.5, 0.4215], ["N", 0.6667, 0.8333, 0.4215], ["N", 0.5, 0.0, 0.4215], ["N", 0.6667, 0.3333, 0.4215], ["N", 0.8333, 0.6667, 0.4215], ["N", 0.8333, 0.1667, 0.4215], ["Ga", 0.0, 0.5, 0.3795], ["Ga", 0.1667, 0.8333, 0.3795], ["Ga", 0.0, 0.0, 0.3795], ["Ga", 0.1667, 0.3333, 0.3795], ["Ga", 0.3333, 0.6667, 0.3795], ["Ga", 0.3333, 0.1667, 0.3795], ["Ga", 0.5, 0.5, 0.3795], ["Ga", 0.6667, 0.8333, 0.3795], ["Ga", 0.5, 0.0, 0.3795], ["Ga", 0.6667, 0.3333, 0.3795], ["Ga", 0.8333, 0.6667, 0.3795], ["Ga", 0.8333, 0.1667, 0.3795], ["N", 0.1667, 0.6667, 0.3657], ["N", 0.3333, 1.0, 0.3657], ["N", 0.1667, 0.1667, 0.3657], ["N", 0.3333, 0.5, 0.3657], ["N", 0.5, 0.8333, 0.3657], ["N", 0.5, 0.3333, 0.3657], ["N", 0.6667, 0.6667, 0.3657], ["N", 0.8333, 1.0, 0.3657], ["N", 0.6667, 0.1667, 0.3657], ["N", 0.8333, 0.5, 0.3657], ["N", 0.0, 0.8333, 0.3657], ["N", 1.0, 0.3333, 0.3657], ["H", 0.3333, 1.0, 0.3438], ["H", 0.1667, 0.1667, 0.3438], ["H", 0.3333, 0.5, 0.3438], ["H", 0.5, 0.8333, 0.3438], ["H", 0.6667, 0.6667, 0.3438], ["H", 0.6667, 0.1667, 0.3438], ["H", 0.8333, 0.5, 0.3438], ["H", 0.0, 0.8333, 0.3438], ["H", 1.0, 0.3333, 0.3438], ["Ga", 0.0095, 0.5075, 0.9985], ["Ga", 0.177, 0.84, 0.0017], ["Ga", 0.9998, 0.9955, 0.0016], ["Ga", 0.1693, 0.3302, 0.0013], ["Ga", 0.335, 0.6668, 0.0015], ["Ga", 0.3357, 0.1665, 0.0019], ["Ga", 0.4926, 0.4927, 0.9967], ["Ga", 0.6642, 0.8361, 0.999], ["Ga", 0.508, 0.0076, 0.0034], ["Ga", 0.6641, 0.3369, 0.9972], ["Ga", 0.838, 0.667, 0.9967], ["Ga", 0.8395, 0.1713, 0.0022], ["N", 0.1707, 0.6703, 0.0147], ["N", 0.3401, 0.0036, 0.0162], ["N", 0.1664, 0.1621, 0.0149], ["N", 0.3337, 0.4994, 0.0139], ["N", 0.5009, 0.8351, 0.0148], ["N", 0.5026, 0.3364, 0.0141], ["N", 0.6667, 0.666, 0.0098], ["N", 0.8327, 0.9987, 0.0143], ["N", 0.676, 0.1781, 0.0143], ["N", 0.8365, 0.5011, 0.0113], ["N", 0.0023, 0.8298, 0.0132], ["N", 0.0054, 0.339, 0.0136], ["Ga", 0.1671, 0.6669, 0.056], ["Ga", 0.334, 0.0005, 0.0569], ["Ga", 0.1669, 0.166, 0.0563], ["Ga", 0.3341, 0.4999, 0.0557], ["Ga", 0.5001, 0.8333, 0.0563], ["Ga", 0.5011, 0.3344, 0.0554], ["Ga", 0.6664, 0.6659, 0.054], ["Ga", 0.8327, 0.9993, 0.056], ["Ga", 0.6683, 0.1697, 0.056], ["Ga", 0.8335, 0.4998, 0.0543], ["Ga", 0.9999, 0.832, 0.0555], ["Ga", 0.0012, 0.335, 0.0557], ["N", 0.0, 0.5, 0.0695], ["N", 0.1667, 0.8333, 0.0695], ["N", 0.0, 0.0, 0.0695], ["N", 0.1667, 0.3333, 0.0695], ["N", 0.3333, 0.6667, 0.0695], ["N", 0.3333, 0.1667, 0.0695], ["N", 0.5, 0.5, 0.0695], ["N", 0.6667, 0.8333, 0.0695], ["N", 0.5, 0.0, 0.0695], ["N", 0.6667, 0.3333, 0.0695], ["N", 0.8333, 0.6667, 0.0695], ["N", 0.8333, 0.1667, 0.0695], ["Ga", 0.0, 0.5, 0.1116], ["Ga", 0.1667, 0.8333, 0.1116], ["Ga", 0.0, 0.0, 0.1116], ["Ga", 0.1667, 0.3333, 0.1116], ["Ga", 0.3333, 0.6667, 0.1116], ["Ga", 0.3333, 0.1667, 0.1116], ["Ga", 0.5, 0.5, 0.1116], ["Ga", 0.6667, 0.8333, 0.1116], ["Ga", 0.5, 0.0, 0.1116], ["Ga", 0.6667, 0.3333, 0.1116], ["Ga", 0.8333, 0.6667, 0.1116], ["Ga", 0.8333, 0.1667, 0.1116], ["N", 0.1667, 0.6667, 0.1253], ["N", 0.3333, 1.0, 0.1253], ["N", 0.1667, 0.1667, 0.1253], ["N", 0.3333, 0.5, 0.1253], ["N", 0.5, 0.8333, 0.1253], ["N", 0.5, 0.3333, 0.1253], ["N", 0.6667, 0.6667, 0.1253], ["N", 0.8333, 1.0, 0.1253], ["N", 0.6667, 0.1667, 0.1253], ["N", 0.8333, 0.5, 0.1253], ["N", 0.0, 0.8333, 0.1253], ["N", 1.0, 0.3333, 0.1253], ["Ga", 0.1667, 0.6667, 0.1673], ["Ga", 0.3333, 1.0, 0.1673], ["Ga", 0.1667, 0.1667, 0.1673], ["Ga", 0.3333, 0.5, 0.1673], ["Ga", 0.5, 0.8333, 0.1673], ["Ga", 0.5, 0.3333, 0.1673], ["Ga", 0.6667, 0.6667, 0.1673], ["Ga", 0.8333, 1.0, 0.1673], ["Ga", 0.6667, 0.1667, 0.1673], ["Ga", 0.8333, 0.5, 0.1673], ["Ga", 0.0, 0.8333, 0.1673], ["Ga", 1.0, 0.3333, 0.1673], ["N", 0.0, 0.5, 0.1811], ["N", 0.1667, 0.8333, 0.1811], ["N", 0.0, 0.0, 0.1811], ["N", 0.1667, 0.3333, 0.1811], ["N", 0.3333, 0.6667, 0.1811], ["N", 0.3333, 0.1667, 0.1811], ["N", 0.5, 0.5, 0.1811], ["N", 0.6667, 0.8333, 0.1811], ["N", 0.5, 0.0, 0.1811], ["N", 0.6667, 0.3333, 0.1811], ["N", 0.8333, 0.6667, 0.1811], ["N", 0.8333, 0.1667, 0.1811], ["Ga", 0.0, 0.5, 0.2231], ["Ga", 0.1667, 0.8333, 0.2231], ["Ga", 0.0, 0.0, 0.2231], ["Ga", 0.1667, 0.3333, 0.2231], ["Ga", 0.3333, 0.6667, 0.2231], ["Ga", 0.3333, 0.1667, 0.2231], ["Ga", 0.5, 0.5, 0.2231], ["Ga", 0.6667, 0.8333, 0.2231], ["Ga", 0.5, 0.0, 0.2231], ["Ga", 0.6667, 0.3333, 0.2231], ["Ga", 0.8333, 0.6667, 0.2231], ["Ga", 0.8333, 0.1667, 0.2231], ["N", 0.1667, 0.6667, 0.2369], ["N", 0.3333, 1.0, 0.2369], ["N", 0.1667, 0.1667, 0.2369], ["N", 0.3333, 0.5, 0.2369], ["N", 0.5, 0.8333, 0.2369], ["N", 0.5, 0.3333, 0.2369], ["N", 0.6667, 0.6667, 0.2369], ["N", 0.8333, 1.0, 0.2369], ["N", 0.6667, 0.1667, 0.2369], ["N", 0.8333, 0.5, 0.2369], ["N", 0.0, 0.8333, 0.2369], ["N", 1.0, 0.3333, 0.2369], ["H", 0.3333, 1.0, 0.2588], ["H", 0.1667, 0.1667, 0.2588], ["H", 0.3333, 0.5, 0.2588], ["H", 0.5, 0.8333, 0.2588], ["H", 0.6667, 0.6667, 0.2588], ["H", 0.6667, 0.1667, 0.2588], ["H", 0.8333, 0.5, 0.2588], ["H", 0.0, 0.8333, 0.2588], ["H", 1.0, 0.3333, 0.2588], ["Al", 0.681, 0.0372, 0.9473], ["O", 0.1802, 0.8099, 0.6439], ["O", 0.0536, 0.5529, 0.9602], ["O", 0.4458, 0.1368, 0.917], ["Al", 0.4703, 0.5506, 0.708], ["Al", 0.6474, 0.6708, 0.9003], ["Al", 0.2729, 0.9815, 0.835], ["O", 0.4865, 0.5222, 0.6408], ["O", 0.001, 0.8684, 0.7764], ["Al", 0.202, 0.1842, 0.6583], ["O", 0.2053, 0.0496, 0.7402], ["O", 0.7739, 0.1505, 0.7417], ["O", 0.8131, 0.1479, 0.6411], ["O", 0.4669, 0.9974, 0.6424], ["O", 0.8448, 0.3742, 0.7914], ["Ca", 0.4834, 0.0039, 0.8845], ["O", 0.4756, 0.6716, 0.7319], ["Al", 0.3872, 0.0156, 0.9459], ["Al", 0.0951, 0.7615, 0.6794], ["Al", 0.4556, 0.2897, 0.9384], ["O", 0.7924, 0.8292, 0.9144], ["O", 0.2096, 0.7932, 0.7684], ["O", 0.9397, 0.4033, 0.8504], ["O", 0.6946, 0.689, 0.7665], ["O", 0.2526, 0.8968, 0.8719], ["O", 0.556, 0.322, 0.8052], ["O", 0.6139, 0.9039, 0.8295], ["O", 0.1498, 0.2841, 0.963], ["O", 0.9478, 0.6166, 0.7461], ["Al", 0.0417, 0.4876, 0.9244], ["O", 0.865, 0.4334, 0.9133], ["O", 0.4617, 0.3909, 0.7104], ["O", 0.4619, 0.9057, 0.739], ["O", 0.9338, 0.4533, 0.6384], ["Al", 0.8596, 0.456, 0.8748], ["O", 0.2584, 0.7973, 0.6928], ["O", 0.482, 0.8169, 0.6828], ["O", 0.999, 0.2449, 0.6975], ["O", 0.6201, 0.1412, 0.8431], ["Ca", 0.2277, 0.4245, 0.784], ["Al", 0.9181, 0.1332, 0.6653], ["O", 0.4092, 0.6781, 0.7882], ["O", 0.0234, 0.8563, 0.6929], ["O", 0.568, 0.0862, 0.7847], ["O", 0.194, 0.1571, 0.6951], ["Al", 0.7303, 0.8553, 0.8399], ["O", 0.5467, 0.0535, 0.9646], ["O", 0.3324, 0.3002, 0.9151], ["O", 0.6973, 0.423, 0.8583], ["O", 0.8395, 0.991, 0.8628], ["Al", 0.993, 0.4295, 0.8134], ["O", 0.2197, 0.6053, 0.7304], ["O", 0.3351, 0.6641, 0.9615], ["O", 0.1318, 0.5767, 0.7952], ["Al", 0.0001, 0.1454, 0.9477], ["O", 0.435, 0.4405, 0.9593], ["O", 0.509, 0.1734, 0.6933], ["O", 0.2298, 0.865, 0.9634], ["O", 0.8514, 0.656, 0.8191], ["O", 0.6464, 0.3694, 0.9575], ["Al", 0.3726, 0.763, 0.7169], ["O", 0.6916, 0.0242, 0.9107], ["Ca", 0.7447, 0.5184, 0.7807], ["Al", 0.8564, 0.5329, 0.7153], ["O", 0.7894, 0.6124, 0.6404], ["Al", 0.9317, 0.8416, 0.9358], ["Al", 0.8136, 0.4751, 0.6586], ["Al", 0.2237, 0.724, 0.9442], ["O", 0.0165, 0.4044, 0.7453], ["Al", 0.0974, 0.6088, 0.755], ["O", 0.4617, 0.2445, 0.748], ["O", 0.301, 0.0542, 0.7952], ["O", 0.9658, 0.5851, 0.6851], ["Al", 0.1819, 0.9383, 0.7689], ["Al", 0.5785, 0.32, 0.7147], ["O", 0.0952, 0.9264, 0.8361], ["Al", 0.497, 0.1648, 0.6573], ["Al", 0.8342, 0.8731, 0.7686], ["O", 0.6851, 0.8075, 0.6422], ["O", 0.9923, 0.1141, 0.912], ["O", 0.8597, 0.6731, 0.9555], ["Al", 0.2959, 0.7443, 0.7948], ["O", 0.358, 0.8806, 0.8212], ["O", 0.6248, 0.6749, 0.6885], ["O", 0.6874, 0.698, 0.8613], ["Al", 0.3514, 0.8254, 0.66], ["Al", 0.8768, 0.1044, 0.7207], ["O", 0.7376, 0.376, 0.7369], ["O", 0.3904, 0.15, 0.8517], ["Al", 0.8424, 0.3217, 0.756], ["Al", 0.6477, 0.8445, 0.678], ["Al", 0.8287, 0.9943, 0.899], ["O", 0.8371, 0.8913, 0.8094], ["O", 0.1302, 0.6637, 0.9115], ["Al", 0.7697, 0.5055, 0.9347], ["O", 0.0419, 0.3027, 0.8104], ["Al", 0.555, 0.7274, 0.7653], ["Al", 0.1512, 0.4157, 0.7192], ["O", 0.0252, 0.0735, 0.6453], ["O", 0.8494, 0.1535, 0.9618], ["Al", 0.4792, 0.7627, 0.9374], ["O", 0.3579, 0.1492, 0.964], ["O", 0.6447, 0.3155, 0.6415], ["O", 0.6725, 0.5341, 0.91], ["O", 0.2299, 0.3365, 0.7407], ["Al", 0.0976, 0.7749, 0.8886], ["O", 0.2081, 0.3396, 0.6414], ["O", 0.3395, 0.1671, 0.6422], ["O", 0.6854, 0.9091, 0.766], ["Al", 0.2802, 0.3982, 0.9355], ["Al", 0.4678, 0.1804, 0.7817], ["Al", 0.6571, 0.6373, 0.6541], ["O", 0.9306, 0.6428, 0.8739], ["Al", 0.5637, 0.2681, 0.8402], ["Al", 0.0725, 0.996, 0.7147], ["O", 0.7926, 0.9999, 0.6896], ["Al", 0.7799, 0.6096, 0.8527], ["O", 0.3227, 0.6606, 0.6403], ["O", 0.932, 0.9955, 0.7366], ["Ca", 0.8533, 0.1641, 0.836], ["Al", 0.9613, 0.836, 0.8131], ["Al", 0.5418, 0.9991, 0.8185], ["O", 0.4972, 0.6656, 0.9115], ["Ca", 0.2264, 0.1017, 0.8895], ["Al", 0.3103, 0.238, 0.7282], ["O", 0.7122, 0.4624, 0.6907], ["O", 0.6305, 0.8632, 0.9603], ["O", 0.1583, 0.4325, 0.9196], ["O", 0.068, 0.8801, 0.9127], ["O", 0.9759, 0.9804, 0.9619], ["O", 0.3958, 0.8621, 0.9272], ["Al", 0.3254, 0.5116, 0.6539], ["O", 0.3021, 0.4948, 0.6907], ["Al", 0.6128, 0.0117, 0.7554]]}, "definitions": "The barrier for holes is the channel's valence edge less the insulator's, and that for electrons is the insulator's conduction edge less the channel's. By our own rule, the glass's valence edge passes over one filled level for every 20 anions, which in oxides usually puts it 0.2 to 0.7 eV under the highest, and with nitrogen can put it further. Its conduction edge passes over up to as many empty levels that are spread over fewer than ten atoms.", "run_times": ["r²SCAN and HSE06 on the channel's crystal (4 atoms): 11 s on 16 vCPUs (Intel Xeon).", "melt, quench and vibrations of the glass with PET-MAD, 6 runs (125 atoms): 3,064 to 3,245 s each on 4 vCPUs (AMD EPYC).", "r²SCAN relaxation of the glass in the DFT code, 6 runs (125 atoms): 121 to 544 s each on 16 vCPUs (AMD EPYC).", "levels of the glass in the DFT code, once with HSE06 and twice with dielectric-dependent PBE0, 6 runs (125 atoms): 179 to 250 s each on 16 vCPUs (AMD EPYC).", "melt and quench of the insulator on the channel with PET-MAD, 10 runs (302 atoms): 828 to 2,886 s each on 16 vCPUs (AMD EPYC, Intel Xeon).", "r²SCAN relaxation of the stack in the DFT code, 10 runs (392 atoms): 295 to 437 s each on 16 vCPUs (AMD EPYC, Intel Xeon)."]}